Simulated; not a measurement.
{"material": "amorphous SiO₂/largely crystalline HfO₂ with an oxide layer of 50% Mg and 50% W, at 3.6×10¹⁴ cations/cm²", "family": "thinner and thicker dipole layers between amorphous silica and largely crystalline hafnia", "design": {"dopant": "Mg", "codopant": "W", "share": 50, "cations": 4}, "added_cations_1e14_per_cm2": {"Mg": 1.81, "W": 1.81}, "method": "Learned potentials made this structure. NEP89 quenched the two films, and PET-MAD relaxed them, and then, with every mass set to 25 u, melted the middle of the stack at 5000 K, held it at 3200 K for 4.5 ps, cooled it to 1400 K in 9 ps and then to 100 K, and relaxed it. r²SCAN at 500 eV (PAW, Γ point, dipole correction) then relaxed it for up to 12 steps, towards 0.12 eV/Å. Atoms tagged 0 stayed where the potentials put them, and those tagged 2 moved as one body. The undoped stacks' and crystalline oxides' values were calculated beforehand in the DFT code, with the same PAW files. A threshold shift is the vacuum step of a blank, which is the same stack with a layer of HfO₂, less this stack's. The blank's layer has as many cations as this one. What HSE06 adds to the blank is taken from a blank with eight. No cell was tested for whether bonds still join the silica to the hafnia.", "check_against_measurements": "At this dose the method failed its check. With La, Al and Y, mean shifts from the blank were 0.165 V off, where predicting no shift gives 0.166, though the three came out in the measured order. From the stack with no layer, which wasn't the check's zero, they were 0.05 V off. The measured values were interpolated or scaled from other doses, and the other elements and quantities are unchecked at this one. Measured with Mg alone, in other stacks: −0.2 V (Ritzenthaler et al., ICICDT 2015) and −0.5 V (Sato et al., VLSI Symposium 2008), both at unknown doses. No measured shift was compared for W.", "limits": "There is no silicon channel, gate metal or fixed charge, and the layer was put at the interface by hand. The potentials have no explicit long-range electrostatics. PET-MAD's energies favour large dipoles more than r²SCAN's do, so it probably exaggerates differences between layers. The slab's free faces can set its gap. The melt's height is fixed by an assumed volume for each oxide, which the added thickness mostly repeats.", "note": "This is one small glass. Its step scatters from glass to glass by 0.6 to 1.2 V, depending on the layer, so only the mean of many is a prediction. A state's shares are as the DFT code divides it among the atoms, and another division would give other shares.", "zero_of_the_shifts": "The blank only adds HfO₂ to HfO₂, which should shift nothing, yet its vacuum step lies 0.21 ± 0.05 V from that of the stack with no layer, for an unknown cause. So the zero of these shifts is unsure by about that much, and those from the blank were mostly more negative than the measured ones.", "threshold_shift_of_all_cells_V": {"mean": -0.209, "standard_error": 0.069, "cells": 128, "mean_from_the_stack_with_no_layer": 0.004}, "r2SCAN": {"vacuum_step_hafnia_less_silica_eV": -1.63, "slab_gap_eV": 3.131, "highest_filled_state_shares": {"Si": 0.03, "O": 0.95, "Hf": 0.0, "W": 0.0, "Mg": 0.01}, "lowest_empty_state_shares": {"Si": 0.01, "O": 0.38, "Hf": 0.07, "W": 0.54, "Mg": 0.0}, "threshold_shift_V": 0.309, "largest_force_left_eV_per_angstrom": 0.063, "dopants": {"Mg": {"effective_coordination_number": 4.21, "oxygen_bond_angstrom": 2.011, "share_of_its_oxygens_on_Si": 0.5, "share_of_its_oxygens_on_Hf": 0.62}, "W": {"effective_coordination_number": 4.42, "oxygen_bond_angstrom": 1.835, "share_of_its_oxygens_on_Si": 0.1, "share_of_its_oxygens_on_Hf": 0.8}}, "Si_O_Si_bridges": 41, "oxygens_on_one_Si": 14, "O_O_bonds": 0}, "structure_from_the_learned_potentials": {"cell_angstrom": [10.5, 10.5, 28.0], "elements": "Si Si O O O O Si Si O Si Si Si O O Si O O O O O Si Si Si O Si Si O O Si Si O Si O O O O O Si Si O O O O O O O O O O O Si O Si O O O Si O O O Si O O O O O O O O Si Si O O O O O Hf Hf Hf O O O Hf O O O O O Hf O Hf O Hf O O O O Hf O O Hf O Hf Hf Hf O O Hf Hf O Hf O O O O O Hf O O O O O Hf Hf Hf O Hf O Hf O O O O O O Hf O O O O O Hf O Hf O O O O W W O O Mg O Mg O", "tags": "111011101000100000101010100111110001000011100110010010100101111001100101112111111212122221212121122212221112112222121112212121122211112222221121111111111111", "positions_angstrom": [[2.877, 2.021, 11.657], [8.163, 1.034, 9.161], [1.969, 5.698, 9.572], [2.651, 1.291, 7.196], [4.306, 2.61, 12.118], [7.806, 9.986, 11.979], [2.792, 9.933, 18.15], [8.625, 1.405, 6.087], [9.808, 10.05, 15.409], [2.862, 2.906, 7.127], [1.826, 6.92, 8.48], [10.411, 3.842, 6.037], [2.114, 6.202, 15.409], [6.499, 3.457, 7.36], [7.624, 4.631, 7.404], [4.256, 3.054, 6.206], [7.015, 5.874, 6.58], [8.949, 10.359, 5.664], [0.641, 1.013, 17.155], [7.37, 8.236, 5.539], [9.308, 10.487, 11.563], [3.783, 0.12, 7.234], [2.816, 4.364, 9.949], [3.461, 9.398, 6.203], [6.658, 8.957, 11.441], [7.291, 8.768, 8.745], [8.755, 1.414, 7.73], [8.23, 0.696, 17.478], [9.977, 4.972, 12.377], [7.701, 4.005, 10.329], [9.334, 5.034, 13.901], [6.228, 7.708, 14.161], [2.096, 7.242, 5.334], [6.136, 8.044, 7.855], [7.091, 1.838, 5.601], [3.022, 8.647, 11.102], [9.135, 4.276, 6.95], [0.604, 6.722, 5.821], [6.324, 7.329, 6.391], [3.176, 3.6, 8.585], [9.66, 1.392, 12.272], [10.422, 9.364, 11.857], [7.744, 2.412, 9.914], [7.843, 4.937, 8.968], [9.776, 2.42, 5.455], [7.342, 8.107, 10.214], [1.14, 8.082, 9.362], [1.421, 3.504, 6.62], [3.222, 7.095, 7.657], [8.939, 4.541, 11.232], [3.409, 7.758, 6.178], [8.639, 8.682, 7.786], [4.937, 4.137, 11.995], [4.869, 7.239, 5.67], [5.342, 9.735, 10.915], [10.0, 7.893, 5.556], [8.78, 8.806, 6.137], [3.134, 0.724, 10.774], [7.026, 10.352, 8.993], [6.414, 4.131, 11.293], [0.305, 2.211, 13.062], [4.044, 4.9, 10.84], [1.818, 1.543, 12.841], [5.224, 0.85, 7.01], [3.758, 9.966, 8.695], [0.478, 3.728, 12.606], [2.111, 3.163, 10.783], [0.204, 5.249, 5.2], [0.657, 6.54, 7.438], [3.823, 9.839, 10.34], [5.748, 2.313, 6.488], [9.345, 0.304, 9.981], [0.064, 2.003, 14.615], [6.177, 2.539, 19.039], [7.999, 2.571, 22.794], [10.364, 7.593, 16.563], [2.818, 8.167, 15.474], [5.43, 4.508, 18.507], [2.587, 5.676, 17.466], [1.827, 9.233, 14.234], [4.684, 7.811, 14.773], [2.749, 6.076, 22.788], [0.361, 7.828, 18.555], [10.441, 2.574, 22.737], [5.794, 1.272, 16.844], [8.001, 6.07, 22.789], [2.743, 9.575, 22.792], [10.395, 7.826, 20.78], [9.146, 7.823, 22.367], [9.224, 5.065, 16.593], [6.559, 9.571, 21.267], [0.78, 2.642, 19.115], [9.147, 0.82, 22.369], [1.225, 5.924, 19.082], [7.672, 4.318, 20.977], [3.441, 3.917, 18.311], [9.246, 6.454, 18.844], [3.893, 0.822, 22.367], [5.145, 0.821, 20.782], [7.674, 0.818, 20.981], [2.148, 2.514, 17.516], [5.146, 7.82, 20.78], [3.893, 7.824, 22.364], [3.895, 4.323, 22.369], [9.87, 0.9, 18.639], [1.445, 9.634, 19.062], [1.068, 4.354, 16.978], [1.31, 6.076, 21.261], [7.699, 7.83, 18.748], [6.664, 9.581, 19.178], [6.559, 6.07, 21.266], [7.673, 7.822, 20.979], [5.145, 4.321, 20.784], [10.396, 0.822, 20.781], [2.601, 1.983, 15.709], [10.442, 6.075, 22.734], [0.015, 5.853, 15.372], [9.389, 9.239, 18.744], [3.251, 1.035, 18.416], [2.423, 7.826, 20.973], [2.424, 0.825, 20.975], [2.562, 9.892, 16.536], [6.558, 2.568, 21.267], [5.313, 0.519, 18.687], [1.307, 9.575, 21.262], [6.632, 4.077, 16.965], [1.315, 0.56, 15.198], [10.437, 9.575, 22.736], [1.31, 2.574, 21.264], [2.748, 2.575, 22.793], [7.788, 7.984, 16.828], [6.737, 6.301, 14.752], [6.494, 6.141, 19.127], [8.835, 2.86, 18.312], [5.184, 9.571, 22.734], [9.146, 4.319, 22.364], [5.19, 2.571, 22.741], [5.192, 6.075, 22.74], [7.994, 9.571, 22.8], [2.424, 4.324, 20.977], [4.522, 5.736, 17.006], [10.035, 4.516, 18.494], [10.396, 4.32, 20.779], [1.165, 7.991, 11.299], [2.292, 7.663, 17.541], [6.204, 7.877, 12.556], [4.864, 4.777, 13.431], [4.218, 9.325, 18.507], [8.887, 8.57, 15.449], [7.338, 2.246, 17.007], [9.611, 7.465, 14.269], [7.866, 2.599, 15.386], [7.784, 4.676, 15.219], [7.274, 8.928, 14.579], [4.89, 5.622, 15.085], [0.364, 6.289, 12.049]]}, "structure_after_r2SCAN": {"cell_angstrom": [10.5, 10.5, 28.0], "elements": "Si Si O O O O Si Si O Si Si Si O O Si O O O O O Si Si Si O Si Si O O Si Si O Si O O O O O Si Si O O O O O O O O O O O Si O Si O O O Si O O O Si O O O O O O O O Si Si O O O O O Hf Hf Hf O O O Hf O O O O O Hf O Hf O Hf O O O O Hf O O Hf O Hf Hf Hf O O Hf Hf O Hf O O O O O Hf O O O O O Hf Hf Hf O Hf O Hf O O O O O O Hf O O O O O Hf O Hf O O O O W W O O Mg O Mg O", "tags": "111011101000100000101010100111110001000011100110010010100101111001100101112111111212122221212121122212221112112222121112212121122211112222221121111111111111", "positions_angstrom": [[2.973, 2.095, 11.69], [8.167, 1.057, 9.17], [1.971, 5.708, 9.57], [2.651, 1.291, 7.196], [4.336, 2.756, 12.229], [7.822, 10.1, 11.924], [3.146, 10.268, 18.201], [8.625, 1.405, 6.087], [10.146, 10.256, 15.492], [2.862, 2.906, 7.127], [1.826, 6.92, 8.48], [10.411, 3.842, 6.037], [2.478, 6.5, 15.475], [6.499, 3.457, 7.36], [7.624, 4.631, 7.404], [4.256, 3.054, 6.206], [7.015, 5.874, 6.58], [8.949, 10.359, 5.664], [0.999, 1.355, 17.208], [7.37, 8.236, 5.539], [9.347, 10.546, 11.562], [3.783, 0.12, 7.234], [2.845, 4.391, 9.942], [3.461, 9.398, 6.203], [6.726, 9.005, 11.428], [7.291, 8.768, 8.745], [8.755, 1.414, 7.73], [8.632, 1.024, 17.57], [10.036, 5.05, 12.399], [7.724, 4.048, 10.355], [9.611, 5.198, 13.994], [6.526, 7.912, 14.221], [2.096, 7.242, 5.334], [6.136, 8.044, 7.855], [7.091, 1.838, 5.601], [3.014, 8.728, 11.102], [9.135, 4.276, 6.95], [0.604, 6.722, 5.821], [6.324, 7.329, 6.391], [3.176, 3.6, 8.585], [9.734, 1.386, 12.37], [10.425, 9.386, 11.842], [7.781, 2.448, 9.935], [7.843, 4.937, 8.968], [9.776, 2.42, 5.455], [7.394, 8.122, 10.217], [1.159, 8.125, 9.318], [1.421, 3.504, 6.62], [3.222, 7.095, 7.657], [8.897, 4.649, 11.325], [3.409, 7.758, 6.178], [8.639, 8.682, 7.786], [4.968, 4.273, 12.017], [4.869, 7.239, 5.67], [5.37, 9.697, 10.908], [10.0, 7.893, 5.556], [8.78, 8.806, 6.137], [3.302, 0.811, 10.813], [7.026, 10.352, 8.993], [6.411, 4.173, 11.273], [0.377, 2.274, 13.075], [4.055, 4.964, 10.832], [1.908, 1.622, 12.87], [5.224, 0.85, 7.01], [3.758, 9.966, 8.695], [0.479, 3.752, 12.506], [2.173, 3.187, 10.795], [0.204, 5.249, 5.2], [0.657, 6.54, 7.438], [3.863, 9.882, 10.338], [5.748, 2.313, 6.488], [9.388, 0.383, 9.986], [0.252, 2.19, 14.656], [6.541, 2.876, 19.118], [8.386, 2.927, 22.869], [10.72, 7.811, 16.624], [3.145, 8.5, 15.528], [5.793, 4.858, 18.57], [2.952, 6.025, 17.527], [2.145, 9.558, 14.313], [5.004, 8.101, 14.852], [3.136, 6.431, 22.862], [0.717, 8.156, 18.607], [10.827, 2.93, 22.812], [6.166, 1.568, 16.943], [8.388, 6.425, 22.864], [3.129, 9.93, 22.866], [10.781, 8.182, 20.855], [9.532, 8.179, 22.441], [9.575, 5.334, 16.678], [6.945, 9.926, 21.341], [1.168, 2.986, 19.186], [9.533, 1.176, 22.444], [1.609, 6.267, 19.156], [8.058, 4.673, 21.052], [3.807, 4.242, 18.358], [9.62, 6.786, 18.932], [4.279, 1.178, 22.442], [5.531, 1.177, 20.857], [8.06, 1.174, 21.055], [2.501, 2.852, 17.559], [5.532, 8.176, 20.855], [4.279, 8.18, 22.438], [4.282, 4.679, 22.443], [10.266, 1.243, 18.714], [1.802, 9.99, 19.12], [1.427, 4.692, 17.052], [1.696, 6.432, 21.335], [8.062, 8.173, 18.814], [7.03, 9.932, 19.248], [6.946, 6.426, 21.34], [8.059, 8.178, 21.053], [5.531, 4.677, 20.858], [10.783, 1.178, 20.856], [2.895, 2.356, 15.72], [10.828, 6.431, 22.809], [0.369, 6.048, 15.43], [9.762, 9.556, 18.806], [3.609, 1.374, 18.452], [2.809, 8.182, 21.047], [2.811, 1.181, 21.05], [2.94, 10.238, 16.585], [6.945, 2.924, 21.342], [5.652, 0.848, 18.783], [1.693, 9.931, 21.336], [7.014, 4.396, 17.079], [1.648, 0.891, 15.235], [10.823, 9.931, 22.811], [1.696, 2.93, 21.338], [3.134, 2.93, 22.867], [8.147, 8.268, 16.889], [6.974, 6.482, 14.803], [6.862, 6.486, 19.2], [9.211, 3.186, 18.44], [5.57, 9.926, 22.809], [9.533, 4.675, 22.439], [5.576, 2.926, 22.815], [5.578, 6.43, 22.815], [8.381, 9.927, 22.874], [2.81, 4.68, 21.052], [4.881, 6.06, 17.054], [10.4, 4.848, 18.587], [10.782, 4.676, 20.853], [1.177, 8.042, 11.246], [2.641, 8.015, 17.596], [6.396, 7.979, 12.62], [4.943, 5.018, 13.405], [4.555, 9.654, 18.617], [9.251, 8.77, 15.483], [7.7, 2.549, 17.13], [10.004, 7.642, 14.325], [8.183, 2.882, 15.494], [8.088, 4.952, 15.35], [7.644, 9.084, 14.571], [5.076, 5.879, 15.062], [0.439, 6.332, 11.994]]}, "run_times": ["melt and quench of 2 cells with the learned potential PET-MAD, 64 runs (156 atoms): 2,168 to 6,032 s each on 4 vCPUs (AMD EPYC, Intel Xeon).", "r²SCAN relaxation, 128 runs (156 atoms): 76 to 901 s each on 16 vCPUs (AMD EPYC, Intel Xeon).", "HSE06 single point, 4 runs (156 atoms): 387 to 695 s each on 16 vCPUs (AMD EPYC)."]}